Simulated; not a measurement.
{"material": "amorphous SiO₂/largely crystalline HfO₂ with an oxide layer of 50% Ag and 50% Sr, at 10.9×10¹⁴ cations/cm²", "family": "thinner and thicker dipole layers between amorphous silica and largely crystalline hafnia", "design": {"dopant": "Ag", "codopant": "Sr", "share": 50, "cations": 12}, "added_cations_1e14_per_cm2": {"Ag": 5.44, "Sr": 5.44}, "method": "Learned potentials made this structure. NEP89 quenched the two films, and PET-MAD relaxed them, and then, with every mass set to 25 u, melted the middle of the stack at 5000 K, held it at 3200 K for 4.5 ps, cooled it to 1400 K in 9 ps and then to 100 K, and relaxed it. r²SCAN at 500 eV (PAW, Γ point, dipole correction) then relaxed it for up to 12 steps, towards 0.12 eV/Å. Atoms tagged 0 stayed where the potentials put them, and those tagged 2 moved as one body. The undoped stacks' and crystalline oxides' values were calculated beforehand in the DFT code, with the same PAW files. A threshold shift is the vacuum step of a blank, which is the same stack with a layer of HfO₂, less this stack's. The blank's layer has as many cations as this one. What HSE06 adds to the blank is taken from a blank with eight. No cell was tested for whether bonds still join the silica to the hafnia.", "check_against_measurements": "At this dose the method failed its check. With La, Al and Y, mean shifts from the blank were 0.37 V off, where predicting no shift gives 0.29, though the three came out in the measured order. From the stack with no layer, which wasn't the check's zero, they were 0.20 V off. The measured values were interpolated or scaled from other doses, and the other elements and quantities are unchecked at this one. No measured shift was compared for Ag. Measured with Sr alone, in other stacks: the most negative of five caps of unknown dose (Kirsch et al., Applied Physics Letters, 2008), whose shifts were 0.25 to 0.6 V in size (Sivasubramani et al., VLSI Symposium 2007).", "limits": "There is no silicon channel, gate metal or fixed charge, and the layer was put at the interface by hand. The potentials have no explicit long-range electrostatics. PET-MAD's energies favour large dipoles more than r²SCAN's do, so it probably exaggerates differences between layers. The slab's free faces can set its gap. The melt's height is fixed by an assumed volume for each oxide, which the added thickness mostly repeats.", "note": "This is one small glass. Its step scatters from glass to glass by 0.6 to 1.2 V, depending on the layer, so only the mean of many is a prediction. A state's shares are as the DFT code divides it among the atoms, and another division would give other shares.", "zero_of_the_shifts": "The blank only adds HfO₂ to HfO₂, which should shift nothing, yet its vacuum step lies 0.41 ± 0.05 V from that of the stack with no layer, for an unknown cause. So the zero of these shifts is unsure by about that much, and those from the blank were mostly more negative than the measured ones.", "threshold_shift_of_all_cells_V": {"mean": -1.502, "standard_error": 0.084, "cells": 121, "mean_from_the_stack_with_no_layer": -1.075}, "r2SCAN": {"vacuum_step_hafnia_less_silica_eV": -0.557, "slab_gap_eV": 2.653, "highest_filled_state_shares": {"Si": 0.01, "O": 0.47, "Hf": 0.01, "Sr": 0.01, "Ag": 0.5}, "lowest_empty_state_shares": {"Si": 0.07, "O": 0.48, "Hf": 0.02, "Sr": 0.04, "Ag": 0.39}, "threshold_shift_V": -1.163, "largest_force_left_eV_per_angstrom": 0.102, "dopants": {"Ag": {"effective_coordination_number": 3.05, "oxygen_bond_angstrom": 2.315, "share_of_its_oxygens_on_Si": 0.69, "share_of_its_oxygens_on_Hf": 0.44}, "Sr": {"effective_coordination_number": 5.25, "oxygen_bond_angstrom": 2.532, "share_of_its_oxygens_on_Si": 0.38, "share_of_its_oxygens_on_Hf": 0.69}}, "Si_O_Si_bridges": 41, "oxygens_on_one_Si": 14, "O_O_bonds": 0}, "structure_from_the_learned_potentials": {"cell_angstrom": [10.5, 10.5, 30.0], "elements": "Si O O Si Si O O O O Si O O O Si O Si O Si O O O O Si O Si Si Si Si O O Si O O O Si Si Si Si O O O O Si O O O Si O O O O O O O O Si O O O O O O O O O Si O Si O Si O Si O O O Hf O O Hf O Hf Hf Hf O O Hf Hf O Hf O O O Hf O Hf O O O O O Hf Hf O O Hf O Hf O O O O O O Hf Hf O O Hf O O O O O Hf O Hf O O O Hf O Hf O O O Hf Hf O O Hf O O O O Sr Ag Sr Sr Ag O Ag Sr O O Ag O Ag Ag O O O O Sr O Sr", "tags": "011110101110101011011100011100110011010010000101001111111101111000100001212211212121211222211211112122212211112111122122121122222212211212112121111111111111111111111", "positions_angstrom": [[6.169, 8.598, 8.438], [1.742, 10.186, 11.182], [10.062, 3.262, 9.514], [9.696, 10.406, 13.4], [4.93, 1.667, 16.534], [3.147, 6.063, 6.678], [2.397, 4.926, 10.9], [7.966, 6.501, 5.935], [5.724, 7.938, 9.914], [7.57, 4.948, 12.512], [0.522, 5.877, 14.613], [3.481, 0.656, 8.098], [8.133, 0.176, 13.572], [1.668, 5.991, 7.369], [6.49, 8.548, 12.393], [1.436, 3.488, 6.069], [1.525, 7.588, 11.218], [2.779, 0.613, 12.155], [7.749, 8.847, 8.629], [0.25, 3.701, 12.11], [5.295, 1.132, 10.056], [4.195, 5.025, 15.825], [9.06, 3.06, 6.415], [9.16, 4.525, 7.06], [2.323, 1.757, 8.286], [9.902, 4.171, 10.804], [2.331, 1.526, 15.026], [1.482, 6.162, 10.373], [2.502, 4.258, 5.056], [5.231, 5.897, 5.278], [8.918, 7.945, 9.297], [8.314, 4.251, 11.212], [0.892, 1.212, 8.808], [1.892, 6.64, 8.848], [6.701, 7.473, 11.253], [9.537, 5.3, 14.617], [6.396, 6.218, 6.422], [0.629, 8.994, 11.055], [6.425, 4.864, 7.36], [9.197, 1.808, 7.448], [1.697, 0.767, 16.329], [5.918, 7.503, 7.278], [6.14, 3.351, 6.783], [2.119, 2.193, 6.734], [5.834, 2.175, 7.852], [2.925, 2.957, 9.198], [3.899, 4.96, 5.706], [4.202, 10.387, 12.113], [10.445, 3.09, 5.475], [4.702, 3.563, 6.034], [9.61, 3.631, 14.435], [2.605, 2.167, 11.662], [10.452, 5.657, 10.455], [6.808, 3.913, 13.433], [6.425, 5.98, 11.866], [3.176, 3.427, 10.73], [4.624, 3.787, 11.223], [8.916, 0.949, 9.95], [7.493, 2.953, 5.9], [1.591, 2.866, 14.394], [8.211, 7.408, 10.659], [10.282, 8.743, 9.685], [10.307, 1.392, 13.139], [9.209, 6.753, 8.266], [0.376, 6.528, 6.448], [5.028, 0.92, 8.517], [10.04, 9.334, 12.204], [9.854, 1.72, 8.931], [5.696, 10.062, 8.017], [9.309, 6.097, 6.818], [1.32, 4.409, 7.429], [0.232, 2.896, 13.5], [7.302, 10.119, 23.126], [5.232, 6.513, 20.641], [2.048, 2.384, 24.892], [5.552, 3.755, 23.416], [7.585, 8.015, 19.031], [2.134, 9.031, 21.336], [3.804, 6.339, 24.519], [5.326, 3.634, 21.284], [2.052, 3.754, 23.418], [8.095, 0.754, 21.206], [9.051, 9.005, 23.419], [4.169, 1.144, 17.87], [5.554, 5.193, 24.942], [5.348, 4.914, 17.39], [3.689, 8.091, 20.648], [7.3, 7.593, 22.935], [0.304, 6.34, 24.519], [0.299, 7.592, 22.934], [9.051, 7.635, 24.892], [3.686, 9.265, 19.005], [9.962, 10.021, 16.647], [5.553, 10.444, 24.942], [2.368, 0.139, 18.281], [3.14, 6.795, 14.029], [5.522, 9.017, 21.277], [9.087, 3.37, 21.259], [2.049, 7.634, 24.894], [8.628, 6.308, 20.966], [2.051, 9.004, 23.42], [7.303, 6.34, 24.518], [3.796, 7.592, 22.936], [9.8, 0.981, 20.339], [0.302, 1.091, 24.516], [0.302, 10.118, 23.128], [0.584, 2.485, 20.72], [3.937, 4.628, 18.767], [2.08, 6.965, 17.201], [8.968, 1.113, 16.829], [0.298, 2.342, 22.932], [2.326, 0.515, 13.737], [7.468, 4.84, 18.488], [8.956, 4.799, 19.816], [7.049, 7.554, 20.849], [9.052, 10.443, 24.942], [3.795, 2.342, 22.933], [2.31, 5.822, 15.656], [0.303, 4.869, 23.129], [2.052, 10.442, 24.943], [2.241, 3.706, 21.296], [5.549, 2.385, 24.888], [9.986, 6.266, 18.58], [3.932, 4.884, 20.738], [2.054, 5.192, 24.944], [3.802, 1.091, 24.517], [9.049, 2.385, 24.888], [3.802, 4.868, 23.129], [5.549, 7.635, 24.89], [9.052, 3.756, 23.416], [0.295, 3.938, 19.383], [7.302, 1.092, 24.515], [3.801, 10.118, 23.129], [2.022, 1.332, 19.776], [6.758, 0.858, 19.861], [5.551, 9.006, 23.418], [1.44, 5.532, 18.48], [7.297, 2.344, 22.932], [5.857, 3.009, 16.817], [8.123, 6.791, 17.431], [9.053, 5.194, 24.942], [8.576, 9.239, 21.306], [7.303, 4.871, 23.126], [0.638, 9.601, 18.203], [6.061, 9.597, 17.954], [1.478, 8.257, 14.157], [0.049, 8.249, 20.3], [4.554, 4.87, 13.349], [4.11, 8.506, 13.229], [8.704, 5.823, 13.288], [7.376, 8.58, 14.512], [7.068, 0.25, 11.323], [6.164, 6.72, 17.072], [2.484, 6.462, 20.144], [3.697, 8.946, 10.312], [8.658, 5.595, 15.909], [6.5, 3.151, 10.176], [7.782, 2.277, 18.337], [10.418, 9.745, 14.696], [8.532, 8.585, 16.542], [3.83, 2.043, 15.367], [5.954, 0.547, 16.027], [7.613, 2.137, 15.037], [1.619, 4.422, 16.929], [4.407, 1.365, 20.746]]}, "structure_after_r2SCAN": {"cell_angstrom": [10.5, 10.5, 30.0], "elements": "Si O O Si Si O O O O Si O O O Si O Si O Si O O O O Si O Si Si Si Si O O Si O O O Si Si Si Si O O O O Si O O O Si O O O O O O O O Si O O O O O O O O O Si O Si O Si O Si O O O Hf O O Hf O Hf Hf Hf O O Hf Hf O Hf O O O Hf O Hf O O O O O Hf Hf O O Hf O Hf O O O O O O Hf Hf O O Hf O O O O O Hf O Hf O O O Hf O Hf O O O Hf Hf O O Hf O O O O Sr Ag Sr Sr Ag O Ag Sr O O Ag O Ag Ag O O O O Sr O Sr", "tags": "011110101110101011011100011100110011010010000101001111111101111000100001212211212121211222211211112122212211112111122122121122222212211212112121111111111111111111111", "positions_angstrom": [[6.169, 8.598, 8.438], [1.715, 10.189, 11.22], [10.022, 3.267, 9.514], [9.572, 10.428, 13.406], [4.662, 1.766, 16.56], [3.147, 6.063, 6.678], [2.324, 4.943, 10.914], [7.966, 6.501, 5.935], [5.689, 7.939, 9.885], [7.434, 4.961, 12.46], [0.343, 5.87, 14.528], [3.481, 0.656, 8.098], [8.001, 0.157, 13.571], [1.668, 5.991, 7.369], [6.405, 8.576, 12.338], [1.436, 3.488, 6.069], [1.465, 7.593, 11.236], [2.671, 0.674, 12.22], [7.749, 8.847, 8.629], [0.112, 3.746, 12.121], [5.258, 1.111, 10.064], [3.919, 5.034, 15.812], [9.06, 3.06, 6.415], [9.16, 4.525, 7.06], [2.323, 1.757, 8.286], [9.817, 4.198, 10.784], [2.092, 1.599, 15.043], [1.425, 6.184, 10.368], [2.502, 4.258, 5.056], [5.231, 5.897, 5.278], [8.907, 7.938, 9.306], [8.218, 4.28, 11.168], [0.892, 1.212, 8.808], [1.892, 6.64, 8.848], [6.649, 7.486, 11.222], [9.338, 5.35, 14.599], [6.396, 6.218, 6.422], [0.589, 9.007, 11.087], [6.425, 4.864, 7.36], [9.197, 1.808, 7.448], [1.424, 0.859, 16.336], [5.918, 7.503, 7.278], [6.14, 3.351, 6.783], [2.119, 2.193, 6.734], [5.834, 2.175, 7.852], [2.902, 2.961, 9.211], [3.899, 4.96, 5.706], [4.134, 10.536, 12.267], [10.445, 3.09, 5.475], [4.702, 3.563, 6.034], [9.36, 3.676, 14.415], [2.473, 2.206, 11.68], [10.392, 5.673, 10.419], [6.642, 3.937, 13.37], [6.311, 5.996, 11.788], [3.087, 3.439, 10.754], [4.53, 3.783, 11.273], [8.926, 0.932, 9.939], [7.493, 2.953, 5.9], [1.354, 2.934, 14.422], [8.169, 7.406, 10.654], [10.258, 8.747, 9.704], [10.117, 1.438, 13.139], [9.209, 6.753, 8.266], [0.376, 6.528, 6.448], [5.028, 0.92, 8.517], [9.976, 9.376, 12.21], [9.854, 1.72, 8.931], [5.696, 10.062, 8.017], [9.309, 6.097, 6.818], [1.32, 4.409, 7.429], [0.013, 2.948, 13.511], [6.899, 10.307, 23.12], [4.854, 6.689, 20.67], [1.645, 2.572, 24.886], [5.149, 3.943, 23.41], [7.181, 8.104, 18.992], [1.741, 9.202, 21.33], [3.401, 6.527, 24.513], [4.946, 3.808, 21.284], [1.649, 3.942, 23.413], [7.711, 0.95, 21.214], [8.648, 9.193, 23.413], [3.86, 1.28, 17.887], [5.152, 5.382, 24.937], [5.082, 4.994, 17.378], [3.299, 8.252, 20.665], [6.897, 7.781, 22.929], [-0.099, 6.528, 24.513], [-0.104, 7.78, 22.929], [8.649, 7.823, 24.886], [3.312, 9.404, 19.007], [9.714, 10.115, 16.636], [5.15, 10.632, 24.936], [2.028, 0.302, 18.307], [3.007, 6.933, 14.113], [5.127, 9.201, 21.265], [8.7, 3.544, 21.252], [1.646, 7.822, 24.888], [8.224, 6.466, 20.968], [1.648, 9.192, 23.414], [6.9, 6.528, 24.512], [3.394, 7.78, 22.93], [9.416, 1.156, 20.336], [-0.101, 1.279, 24.511], [-0.101, 10.306, 23.123], [0.212, 2.659, 20.711], [3.664, 4.775, 18.76], [1.726, 7.066, 17.15], [8.743, 1.222, 16.749], [-0.105, 2.53, 22.927], [2.109, 0.578, 13.763], [7.13, 4.958, 18.455], [8.585, 4.965, 19.811], [6.674, 7.735, 20.845], [8.649, 10.631, 24.936], [3.392, 2.53, 22.927], [2.052, 5.871, 15.654], [-0.1, 5.057, 23.124], [1.65, 10.631, 24.937], [1.847, 3.899, 21.283], [5.146, 2.573, 24.882], [9.626, 6.435, 18.594], [3.564, 5.056, 20.719], [1.652, 5.38, 24.938], [3.399, 1.279, 24.511], [8.646, 2.573, 24.882], [3.399, 5.056, 23.123], [5.146, 7.823, 24.885], [8.649, 3.944, 23.411], [-0.089, 4.094, 19.363], [6.9, 1.28, 24.509], [3.398, 10.306, 23.123], [1.661, 1.509, 19.786], [6.398, 1.022, 19.863], [5.148, 9.194, 23.412], [1.077, 5.68, 18.462], [6.894, 2.532, 22.926], [5.61, 3.091, 16.815], [7.822, 6.912, 17.391], [8.65, 5.382, 24.936], [8.164, 9.412, 21.287], [6.9, 5.059, 23.121], [0.321, 9.74, 18.237], [5.65, 9.693, 17.992], [1.432, 8.422, 14.243], [-0.338, 8.408, 20.318], [4.405, 5.004, 13.351], [4.087, 8.608, 13.358], [8.513, 5.868, 13.266], [7.16, 8.583, 14.504], [7.071, 0.272, 11.294], [5.882, 6.788, 16.952], [2.117, 6.62, 20.11], [3.798, 9.081, 10.494], [8.495, 5.73, 15.894], [6.363, 3.227, 10.159], [7.566, 2.343, 18.287], [10.26, 9.769, 14.715], [8.288, 8.695, 16.541], [3.586, 2.117, 15.374], [5.666, 0.619, 16.068], [7.332, 2.133, 14.977], [1.333, 4.52, 16.958], [4.042, 1.548, 20.744]]}, "run_times": ["melt and quench of 2 cells with the learned potential PET-MAD, 64 runs (165 atoms): 2,866 to 7,043 s each on 4 vCPUs (AMD EPYC, Intel Xeon).", "r²SCAN relaxation, 124 runs (165 atoms): 115 to 1,288 s each on 16 vCPUs (AMD EPYC, Intel Xeon).", "HSE06 single point, 4 runs (165 atoms): 513 to 999 s each on 16 vCPUs (AMD EPYC, Intel Xeon)."]}